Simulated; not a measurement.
{"formula": "CuScSnTe3", "space_group": "Pnma", "property": "spin–orbit splittings at the band edges", "method": {"name": "r²SCAN with spin–orbit coupling", "program": "dft", "known_error": "In our tests on 11 semiconductors with no atom heavier than tellurium, r²SCAN's split-off energies were typically 5% under the measured ones (in Carrier and Wei, arXiv:cond-mat/0403409), while its gaps are usually too narrow, and its spin splittings have had only one test against measurement (Sakano et al., arXiv:1205.3005)."}, "notes": ["The bands, and so the gap, were made self-consistent with spin–orbit coupling, with no atom moved.", "The crystal has an inversion, which with time reversal keeps every level twofold, so no band's spins are split.", "Coordinates of k are in the reciprocal axes of the conventional cell.", "The remaining notes are on the crystal's structure and ground state.", "r²SCAN+rVV10 puts Cu's and Ag's filled d levels too high, so such a compound's gap is typically 0.6 to 1.1 eV too narrow, and can close.", "With spin–orbit coupling a gap in r²SCAN+rVV10 is usually too narrow, so it needn't be nearer the real one than the gap without."], "caution": "The crystal's structure or ground state is in some doubt; see the notes after the results.", "values": {"r²SCAN_gap_without_the_coupling_eV": 0.47, "r²SCAN_gap_with_the_coupling_eV": 0.3, "valence_top_at": "Γ", "conduction_bottom_at": "near k = (0.01, 0.49, 0.47)", "valence_spin_splitting_meV": 0, "valence_spin_splitting_coefficient_α_eV_Å": 0, "conduction_spin_splitting_meV": 0, "conduction_spin_splitting_coefficient_α_eV_Å": 0}, "structure": {"cell": {"a": 10.769, "b": 4.163, "c": 14.143}, "sites": [["Cu", "4c", 0.2445, 0.25, 0.2237], ["Sc", "4c", 0.0275, 0.25, 0.7413], ["Sn", "4c", 0.288, 0.25, 0.5041], ["Te", "4c", 0.0425, 0.25, 0.1157], ["Te", "4c", 0.27, 0.25, 0.8343], ["Te", "4c", 0.4208, 0.25, 0.104]], "relaxed_in": "r²SCAN+rVV10", "starting_structure": "a calculated one from the Open Quantum Materials Database"}, "ground_state": {"method": "r²SCAN+rVV10", "program": "dft", "energy_above_hull_meV_per_atom": 43, "magnetic_order": "none"}, "notes_on_the_results": {"notes": ["Without the coupling, neither edge is a threefold level that lies clear of the other bands, so no split-off energy is given.", "The remaining notes are on the crystal's structure and ground state.", "The ground state's band edges weren't searched for again with spin–orbit coupling, so its gap with that may be too wide."]}, "run_times": {"this_property": ["r²SCAN single point (24 atoms, 20 k-points): 33 s on 4 vCPUs (Intel Xeon).", "r²SCAN single point (24 atoms, 72 k-points): 36 s on 16 vCPUs (Intel Xeon).", "r²SCAN single point with band energies, 4 runs (24 atoms, 48 k-points): from 14 s (bands at 42 k-points) to 46 s (bands at 74 k-points) on 16 vCPUs, summing to 1.8 min.", "r²SCAN+SOC single point with band energies (24 atoms, 32 k-points, with a search for the band edges over many further k-points): 53 s on 16 vCPUs (Intel Xeon).", "Together these used 54 vCPU-minutes."]}}